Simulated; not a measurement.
{"formula": "La6GeN4", "space_group": "Cmcm", "property": "electric field gradients and quadrupole couplings", "method": {"name": "r²SCAN", "program": "dft", "known_error": "In our tests on 74 crystals, none a known magnet or with a U, 83 quadrupole couplings lay typically 10% from the measured ones, but small ones can be far off, and in four salts with nearly degenerate d orbitals Fe's Mössbauer splittings were mostly 1.6 to 3 times too large."}, "notes": ["The gradients are for atoms at rest. Vzz is the tensor's principal value of largest size. A coupling is the size of eQVzz/h, for the isotope's tabulated quadrupole moment Q (Stone, IAEA, INDC(NDS)-0833, 2021). A site's number counts its element's sites in the structure's order.", "The gradients are those of the magnetic state, whose order, uneven filling of the orbitals or slight distortion can give a site a gradient or an asymmetry that the structure's symmetry forbids. Where it makes a site's atoms differ, the largest is given. An NQR line leaves out the hyperfine field of that order, which would split it."], "caution": "Some of these results are doubtful; see the notes after them.", "structure": {"cell": {"a": 3.836, "b": 12.593, "c": 19.769}, "sites": [["La", "4a", 0, 0, 0], ["La", "4c", 0, 0.1472, 0.25], ["La", "8f", 0, 0.278, 0.5778], ["La", "8f", 0, 0.4581, 0.1493], ["Ge", "4c", 0, 0.8359, 0.25], ["N", "8f", 0, 0.0841, 0.1217], ["N", "8f", 0, 0.3592, 0.0387]], "relaxed_in": "r²SCAN", "starting_structure": "a calculated one from the Alexandria database"}, "values": {"sites": {"La1": {"Vzz_1e21_V_per_m2": -5.53, "asymmetry": 0.1, "isotope": "139La", "quadrupole_coupling_size_MHz": 27.5, "highest_NQR_line_MHz": 5.9}, "La2": {"Vzz_1e21_V_per_m2": -16.7, "asymmetry": 0.6, "isotope": "139La", "quadrupole_coupling_size_MHz": 83.3, "highest_NQR_line_MHz": 17.2}, "La3": {"Vzz_1e21_V_per_m2": 7.49, "asymmetry": 0.06, "isotope": "139La", "quadrupole_coupling_size_MHz": 37.3, "highest_NQR_line_MHz": 7.99}, "La4": {"Vzz_1e21_V_per_m2": 9.17, "asymmetry": 0.04, "isotope": "139La", "quadrupole_coupling_size_MHz": 45.7, "highest_NQR_line_MHz": 9.79}, "Ge": {"Vzz_1e21_V_per_m2": 6.46, "asymmetry": 0.32, "isotope": "73Ge", "quadrupole_coupling_size_MHz": 30.6, "highest_NQR_line_MHz": 5.06}, "N1": {"Vzz_1e21_V_per_m2": -0.27, "asymmetry": 0.79, "Vzz_axis": "towards a neighbouring La", "isotope": "14N", "quadrupole_coupling_size_MHz": 0.133, "highest_NQR_line_MHz": 0.126}, "N2": {"Vzz_1e21_V_per_m2": -1.18, "asymmetry": 0.02, "Vzz_axis": "towards a neighbouring La", "isotope": "14N", "quadrupole_coupling_size_MHz": 0.585, "highest_NQR_line_MHz": 0.442}}}, "ground_state": {"method": "r²SCAN", "program": "dft", "energy_above_hull_meV_per_atom": 17, "magnetic_order": "antiferromagnetic"}, "notes_on_the_results": {"notes": ["By Löwdin's projections, N1's p orbital along the axis of Vzz holds 1.39 electrons, and the two across it 1.37 each on average; N2's p orbital along the axis of Vzz holds 1.38 electrons, and the two across it 1.37 each on average. These counts move charge from anions to cations, so they compare only between sites with like neighbours, and to about 0.03 electron. In our tests an imbalance of under 0.2 electron followed the gradient poorly.", "At La1, La2, La3, La4 and Ge, a coarser mesh of k-points may change the gradient by up to a quarter, or by 0.04 × 10²¹ V/m² where it is small.", "The remaining notes are on the crystal's structure and ground state.", "Each spin is spread over several atoms or lies between them. The spin density's absolute value adds up to 0.72 μB per formula unit, and the moments within atomic spheres, without their signs, to 0.10. The state that counts as parallel spins has a net moment of 0.68 μB per formula unit. DFT often gives a metal weak moments that the real one lacks, so this one's may not be real."]}, "run_times": {"this_property": ["r²SCAN single point with electric field gradients, 2 runs (44 atoms, spin-polarised): 5.9 min (80 k-points) and 17 min (112 k-points) on 16 vCPUs (Intel Xeon).", "r²SCAN single point with electric field gradients, 2 runs (44 atoms, spin-polarised): 12 min (112 k-points) and 18 min (80 k-points) on 32 vCPUs (Intel Xeon).", "r²SCAN single point (44 atoms, 162 k-points, spin-polarised): 15 min on 16 vCPUs (Intel Xeon).", "r²SCAN single point (44 atoms, 162 k-points, spin-polarised): 44 min on 32 vCPUs (Intel Xeon).", "Together these used 50 vCPU-hours."]}}